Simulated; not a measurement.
{"formula": "Cs2NaGaF6", "space_group": "R-3m", "property": "large polarons", "method": {"name": "r²SCAN, by Fröhlich's model and Feynman's solution of it, from the band masses, the Born charges and the vibrations at Γ", "program": "dft", "known_error": "In our tests on six simple semiconductors and halides, the electrons' coupling lay within 20% of the value that follows from measurements in five (listed by Devreese, arXiv:cond-mat/0004497) and was half of it in CuCl (whose measured phonon we took from memory), and holes, edges of d or f bands and compounds of Pb, Bi or Po weren't tested."}, "notes": ["Masses are in electron masses, at the polar phonons' energy from each band edge, and α is the Fröhlich coupling. The model leaves out short-range forces, which can trap a carrier whatever its α.", "Here k is in the reciprocal vectors of the cell that is given.", "The remaining notes are on the crystal's structure and ground state.", "The gap of a halide in r²SCAN is typically 25 to 35% too narrow, by our tests."], "values": {"electron_frohlich_coupling": 4.32, "electron_polaron_binding_meV": 155, "electron_polaron_mass_m_e": 1.4, "hole_frohlich_coupling": null, "hole_polaron_binding_meV": null, "hole_polaron_mass_m_e": null, "mean_longitudinal_polar_phonon_meV": 34}, "structure": {"cell": {"a": 6.227, "c": 30.17}, "sites": [["Cs", "6c", 0, 0, 0.1278], ["Cs", "6c", 0, 0, 0.2818], ["Na", "6c", 0, 0, 0.403], ["Ga", "3a", 0, 0, 0], ["Ga", "3b", 0, 0, 0.5], ["F", "18h", 0.1411, 0.8589, 0.4621], ["F", "18h", 0.1458, 0.8542, 0.036]], "relaxed_in": "r²SCAN", "starting_structure": "a calculated one from the Materials Project"}, "ground_state": {"method": "r²SCAN", "program": "dft", "energy_above_hull_meV_per_atom": 0, "magnetic_order": "none"}, "notes_on_the_results": {"notes": ["ε∞ is 2.22 and ε₀ is 6.32, and 1/ε∞ − 1/ε₀, as a mean over directions, is 0.293. The longitudinal polar modes that screen most lie between 15 and 62 meV. One mean stands for them only roughly.", "Electrons, at Γ: the conductivity mass is 0.50, and α uses ⟨√m⟩² = 0.50. Summed over the polar modes, α is 4.32, and with a mean phonon of 34 meV the length √(ħ/2mω) is 15.1 Å. The polaron is bound by 155 meV, and its mass is 1.4.", "Holes, at a point near k = (0, 0.29, 1.25): the conductivity mass is 19, and α uses ⟨√m⟩² = 21. Summed over the polar modes, α is 27.96, and with a mean phonon of 34 meV the length √(ħ/2mω) is 2.3 Å. The polaron is bound by 2900 meV, and its mass is 230000. The polaron's binding and mass are unsure, since so strongly coupled a carrier may well trap itself and hop, which a large polaron's model doesn't describe. None of these numbers for the holes counts as a value, since in r²SCAN another valley at Γ, or a flat stretch of the band, lies within 0.05 eV of their edge, and the model leaves that out."]}, "run_times": {"this_property": ["r²SCAN DFPT Γ-point phonons, permittivity and Born charges with their ground state (20 atoms, 32 k-points, further k-points of its own for the field's response): 38 s on 16 vCPUs (AMD EPYC).", "r²SCAN single point with band energies, 2 runs (20 atoms, 32 k-points): 10 s (bands at 56 k-points) and 15 s (bands at 197 k-points) on 16 vCPUs (AMD EPYC).", "r²SCAN single point with band energies, 3 runs (20 atoms, 32 k-points): from 8 s (bands at 1 k-point) to 9 s (bands at 3 k-points) on 4 vCPUs (AMD EPYC), summing to 25 s.", "Together these used 18 vCPU-minutes."]}}